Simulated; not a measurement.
{"formula": "Ca3AgGe3", "space_group": "Cmcm", "property": "plasma frequency and Fermi velocity", "method": {"name": "r²SCAN", "program": "The DFT code and BoltzTraP2 26.3.1", "known_error": "In our tests on 28 metals, its plasma frequencies missed the measured ones by 13% in the median and were mostly too high, most of all in the magnets Fe and FeSn, at 1.7 and 2.6 times the measured."}, "notes": ["BoltzTraP2 interpolated the bands from 303 irreducible k-points. The sums over the Fermi surface are at 300 K, without spin–orbit coupling. The plasma frequency is Drude's, unscreened. All electrons are taken to have one mean free path λ, which isn't calculated. Correlations that make electrons heavier are left out."], "structure": {"cell": {"a": 4.344, "b": 10.742, "c": 14.134}, "sites": [["Ca", "4c", 0, 0.015, 0.25], ["Ca", "8f", 0, 0.296, 0.1022], ["Ag", "4a", 0, 0, 0], ["Ge", "4c", 0, 0.7257, 0.25], ["Ge", "8f", 0, 0.4123, 0.5996]], "relaxed_in": "r²SCAN", "starting_structure": "a calculated one from the Alexandria database"}, "values": {"plasma_frequency_eV": 2.56, "rms_fermi_velocity_1e5_m_per_s": 6.3, "resistivity_times_mean_free_path_1e-16_ohm_m2": 47.7, "lowest_plasma_frequency_eV": 0.69, "highest_plasma_frequency_eV": 3.87, "resistivity_times_mean_free_path_along_best_axis_1e-16_ohm_m2": 20.8, "resistivity_times_mean_free_path_along_worst_axis_1e-16_ohm_m2": 626}, "ground_state": {"method": "r²SCAN", "program": "dft", "energy_above_hull_meV_per_atom": 41, "magnetic_order": "none"}, "notes_on_the_results": {"notes": ["The plasma frequency is 3.87 eV along a, 2.03 along c and 0.69 along b, with a root mean square of 2.56. On their own k-mesh, these sums have 0.15 states per eV and atom at the Fermi level.", "The resistivity times λ is 20.8 × 10⁻¹⁶ Ω m² along a, 76.1 along c and 626 along b, with a harmonic mean of 47.7."]}, "run_times": {"this_property": ["r²SCAN single point with band energies, 5 runs (14 atoms, 180 k-points): from 26 s (bands at 60 k-points) to 51 s (bands at 303 k-points) on 16 vCPUs (Intel Xeon), summing to 3.5 min.", "BoltzTraP2, band interpolation and Boltzmann transport, 3 runs (14 atoms): from 3 s (7 bands, 60 irreducible k-points) to 3 s (8 bands, 303 irreducible k-points) on 4 vCPUs (Intel Xeon), summing to 9 s.", "Together these used 56 vCPU-minutes."]}}